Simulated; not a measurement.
{"formula": "Co2ZnSn", "space_group": "P4/mmm", "property": "relaxed structure and formation energy", "method": {"name": "r²SCAN", "program": "dft", "known_error": "On magnetic metals in our tests, it missed measured formation enthalpies by 0.08 eV per atom and volumes by 2% on average. Its competing phases and elements may have used any of our builds. Put on one zero, their energies agreed within 0.13 meV per atom in nine of ten, but about one magnetic run in fifty ended in another state."}, "notes": ["A learned potential took the relaxation's first steps, and DFT finished it. No distortion of lower symmetry was looked for, except any that an order of spins or orbitals brings, so the crystal may be unstable against one.", "The values with spin–orbit coupling rest on a further run, with no atom moved and the spins started along c. All the others leave it out.", "The hull is built from a list of measured and predicted phases of these elements, in the same method. Most of those were relaxed by a learned potential and then loosely by DFT, which in a few left the potential's cell as it was.", "In our tests the cohesive energies of 22 transition metals missed by 0.4 eV per atom on average, and a compound carries its elements' errors in proportion.", "The states at the Fermi level are averaged over about 0.1 eV.", "r²SCAN puts the magnetic metals Cr, Fe and Co too low in energy beside many of their compounds, so one that has been made can seem unstable, most of all where that element is among its competing phases. In our tests, the formation energies of CoSb, Co₂P, Zr₂Co, HfCo₂, FeGe, FeSi and Cr₃Si lay about 0.1 to 0.2 eV per atom above measured ones, but those of Pt's alloys with Cr or Fe (CrPt₃, FePt, FePt₃ and Fe₃Pt) lay about as far below. r²SCAN puts grey tin, the reference for Sn, about 0.1 eV per atom too far below white tin, the metal (against the real difference in Mehl et al., arXiv:2010.07168). So a metal's formation energy can be about 0.1 eV too high for each Sn atom, as our fit to measured intermetallics also finds, with a wide scatter. That changes its energy above the hull only where elemental Sn is a competing phase.", "r²SCAN can give a metal moments that are too large, or that the real one lacks, and can choose the wrong order."], "structure": {"cell": {"a": 4.131, "c": 3.156}, "sites": [["Co", "2e", 0, 0.5, 0.5], ["Zn", "1a", 0, 0, 0], ["Sn", "1c", 0.5, 0.5, 0]], "relaxed_in": "r²SCAN", "before_relaxation": {"source": "a calculated one from the Alexandria database", "space_group": "P4/mmm", "cell": {"a": 4.104, "c": 3.221}, "sites": [["Co", "2e", 0, 0.5, 0.5], ["Zn", "1a", 0, 0, 0], ["Sn", "1c", 0.5, 0.5, 0]]}}, "values": {"formation_energy_eV_per_atom": 0.13, "energy_above_hull_meV_per_atom": 159, "cohesive_energy_eV_per_atom": 3.42, "band_gap_eV": 0.0, "states_at_fermi_level_per_eV_per_atom": 0.26, "unenhanced_sommerfeld_coefficient_mJ_per_K2_per_mol_of_atoms": 0.62, "density_g_per_cm3": 9.31, "volume_Å3_per_atom": 13.46, "magnetic_order": "antiferromagnetic", "kind_of_order_is_decided_in_this_method": true, "net_moment_μB_per_formula_unit": 0.0, "formation_energy_with_spin_orbit_eV_per_atom": 0.131, "band_gap_with_spin_orbit_eV": 0.0, "states_at_fermi_level_with_spin_orbit_per_eV_per_atom": 0.26, "dimensions_of_bonding": 3, "is_polar": false, "nearest_neighbours_Å": {"Co–Sn": 2.6, "Co–Zn": 2.6}, "neighbours": {"Co": "4 Zn at 2.60 Å, 4 Sn at 2.60 Å and 4 Co at 2.92 Å", "Zn": "8 Co at 2.60 Å and 4 Sn at 2.92 Å", "Sn": "8 Co at 2.60 Å and 4 Zn at 2.92 Å"}, "shortest_distances_of_other_pairs_Å": {"Zn–Zn": 3.16, "Sn–Sn": 3.16}, "lowest_mixture_of_other_formulas": [{"formula": "Co2Zn3", "space_group": "P4_132", "share_of_atoms": 0.417, "formation_energy_eV_per_atom": -0.069, "structure_is_from": "our own calculations"}, {"formula": "Co", "share_of_atoms": 0.333}, {"formula": "Sn", "share_of_atoms": 0.25}], "energy_above_that_mixture_meV_per_atom": 159}, "notes_on_the_results": {"notes": ["The formation energy is relative to ferromagnetic fcc Co (lower in r²SCAN than its usual form), hcp Zn and grey Sn.", "Another structure of this formula, one built by analogy with a form of Rh₂ZnSn, in space group Fm-3m, lies 42 meV per atom below the crystal. That structure has a formation energy of 0.089 eV per atom and 13.2 Å³ per atom, and is listed with 4 atoms in its primitive cell. On its own mesh of k-points, that structure's gap is zero in r²SCAN.", "Its electrons could fill whole bands, but these overlap the next by at least 1.73 eV."]}, "run_times": {"relaxation_and_ground_state": ["The learned potential PET-OMat, first guess at the structure, which DFT may not use (4 atoms): 5 s on 4 vCPUs (AMD EPYC).", "r²SCAN single point, 13 runs: from 8 s (4 atoms, 160 k-points, spin-polarised) to 25 s (8 atoms, 8×8×8 k-mesh, spin-polarised, light settings) on 4 vCPUs (Intel Xeon), summing to 3.2 min.", "r²SCAN single point (16 atoms, 256 k-points, spin-polarised, light settings): 18 s on 16 vCPUs (Intel Xeon).", "r²SCAN relaxation (4 atoms, 686 k-points, spin-polarised, 6 steps): 30 s on 4 vCPUs (Intel Xeon).", "r²SCAN relaxation, 4 runs (spin-polarised): from 5 s (8 atoms, 384 k-points, 5 steps) to 42 s (4 atoms, 3,840 k-points, 6 steps) on 16 vCPUs, summing to 76 s.", "r²SCAN single point with band energies (4 atoms, 3,840 k-points, bands at 606 k-points, spin-polarised): 9 s on 16 vCPUs (AMD EPYC).", "r²SCAN single point with density of states (4 atoms, 2,662 k-points, spin-polarised): 28 s on 16 vCPUs (Intel Xeon).", "r²SCAN+SOC single point with density of states (4 atoms, 2,662 k-points): 23 s on 16 vCPUs (Intel Xeon).", "Together these used 56 vCPU-minutes."]}}